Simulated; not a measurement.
{"formula": "Li2IrF6", "space_group": "P4_2/mnm", "property": "magnetic ground state among collinear orders", "method": {"name": "r²SCAN", "program": "The DFT code, and the DFT code for spin–orbit coupling, in r²SCAN's locally collinear form", "known_error": "On insulators without a U in our tests, it told rightly whether a magnet has a net moment or is an antiferromagnet in 124 of 135, missed measured ordered moments by 0.4 μB on average, and gave an order to 9 of 22 that really have none. Its competing phases and elements may have used any of our builds. Put on one zero, their energies agreed within 0.13 meV per atom in nine of ten, but about one magnetic run in fifty ended in another state."}, "notes": ["The moments are spins alone, and a site's is that within a sphere whose radius is about 0.4 of its atom's shortest bond. That holds only a third to three quarters of a 4d or 5d ion's spin.", "A label such as F1 counts that element's sites, in the structure's order.", "The values with spin–orbit coupling rest on a further run, with no atom moved and the spins started along c. All the others leave it out.", "The magnetic orders were compared without spin–orbit coupling, which is strong on Ir, and can change which is lowest."], "caution": "Some of these results are doubtful; see the notes after them.", "structure": {"cell": {"a": 4.616, "c": 9.155}, "sites": [["Li", "4e", 0, 0, 0.3335], ["Ir", "2a", 0, 0, 0], ["F", "4f", 0.2951, 0.2951, 0], ["F", "8j", 0.3044, 0.3044, 0.338]], "relaxed_in": "r²SCAN", "starting_structure": "a calculated one from the Alexandria database"}, "values": {"magnetic_order": "ferromagnetic", "kind_of_order_is_decided_in_this_method": false, "net_moment_μB_per_formula_unit": 1.0, "magnetisation_T": 0.12, "site_moments_μB": {"Ir": 0.51, "F1": 0.06}, "with_spin_orbit": {"sizes_of_spin_moments_μB": {"Ir": 0.14}, "net_spin_moment_μB_per_formula_unit": 0.28}, "without_it_on_the_same_k_points": {"sizes_of_spin_moments_μB": {"Ir": 0.52}, "net_spin_moment_μB_per_formula_unit": 1.0}, "list_of_orders": [{"order": "spins opposed in none of the Ir–Ir pairs at 4.62 Å and all at 5.62 Å", "energy_meV_per_magnetic_atom": 0.0}, {"order": "spins opposed in none of the Ir–Ir pairs at 4.62 Å and half at 5.62 Å", "energy_meV_per_magnetic_atom": 0.0}, {"order": "parallel spins", "energy_meV_per_magnetic_atom": 0}, {"order": "spins opposed in half of the Ir–Ir pairs at 4.62 Å and half at 5.62 Å", "energy_meV_per_magnetic_atom": 0.0}, {"order": "spins opposed in all of the Ir–Ir pairs at 4.62 Å and half at 5.62 Å", "energy_meV_per_magnetic_atom": 0.3}]}, "ground_state": {"method": "r²SCAN", "program": "The DFT code, and the DFT code for spin–orbit coupling, in r²SCAN's locally collinear form", "energy_above_hull_meV_per_atom": 0}, "notes_on_the_results": {"notes": ["By their coarse meshes of k-points, the list's energies can be several meV off.", "The lowest orders that were compared lie within 1 meV per magnetic atom of each other, so in this method the crystal would order only below about 10 K, if at all, unless other pairs of spins couple more strongly.", "The magnetic order is undecided, since the lowest states are too close to rank with confidence. One of them has opposed spins and no net moment, and the values are for another.", "This is the lowest state found from six collinear starts. The list's distances and energies, per Ir, are from rougher runs with fewer k-points, on the structure relaxed from parallel spins. With the full k-points, and relaxed only where that promised a gain, the best other state lies within 0.1 meV per Ir of it. In the rougher runs, an opposed order at +0.3 meV per Ir has a gap in r²SCAN that is 0.09 eV wider than parallel spins'. The list leaves out the state without moments, which lies at +321.", "Without a U, the gap in r²SCAN of a compound with moments on an open d shell can be several times too narrow.", "The two runs' gaps are 0.85 eV with the coupling and 0.44 eV without it, and the gap that is given adds that change to the ground state's own.", "With spin–orbit coupling, Ir's spin density can point many ways within each atom, and r²SCAN has no unique form for that. The run with it takes the locally collinear form, which follows the spin's direction at each point. The gap and Ir's spin can depend strongly on that choice, and on the code. The projected form, which is the DFT code's default and takes only the spin along one axis, tends to give narrower gaps, and the multicollinear form wider ones. None is known to be the most accurate.", "The integral of the spin density's size, whatever its direction, is 1.08 μB per formula unit with the coupling and 1.08 without it."]}}